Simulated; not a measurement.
{"formula": "C24H38Si2", "space_group": "P-1", "property": "electric field gradients and quadrupole couplings", "method": {"name": "r²SCAN+rVV10", "program": "dft", "known_error": "In our tests on 74 crystals, 83 quadrupole couplings of various elements lay typically 10% from the measured ones, and within 25% four times in five, though small ones can be far off."}, "notes": ["The gradients are for atoms at rest. Vzz is the tensor's principal value of largest size. A coupling is the size of eQVzz/h, for the isotope's tabulated quadrupole moment Q (Stone, IAEA, INDC(NDS)-0833, 2021). A site's number counts its element's sites in the structure's order.", "Our tests had no ²H. Where water or a CH₃, NH₃ or NH₄ group turns, a measured coupling is an average, and can be far smaller.", "The remaining notes are on the crystal's structure and ground state.", "In a crystal of molecules, the gap in r²SCAN+rVV10 was typically 35 to 45% narrower than by G₀W₀ in our tests."], "structure": {"cell": {"a": 6.969, "b": 8.822, "c": 9.309, "alpha": 79.79, "beta": 73.4, "gamma": 78}, "sites": [["Si", "2i", 0.2136, 0.3649, 0.2442], ["C", "2i", 0.0245, 0.5452, 0.2876], ["C", "2i", 0.1529, 0.1999, 0.3961], ["C", "2i", 0.1761, 0.0245, 0.8152], ["C", "2i", 0.1915, 0.3127, 0.0636], ["C", "2i", 0.3216, 0.8807, 0.8585], ["C", "2i", 0.3614, 0.7522, 0.2801], ["C", "2i", 0.3674, 0.7937, 0.6023], ["C", "2i", 0.394, 0.7686, 0.744], ["C", "2i", 0.4268, 0.6215, 0.3921], ["C", "2i", 0.4385, 0.6515, 0.5323], ["C", "2i", 0.4885, 0.3922, 0.2296], ["C", "2i", 0.4865, 0.4668, 0.3631], ["H", "2i", -0.0101, 0.1984, 0.4268], ["H", "2i", 0.0341, 0.5886, 0.3875], ["H", "2i", 0.0422, 0.6393, 0.1937], ["H", "2i", 0.0462, 0.9911, 0.7923], ["H", "2i", 0.037, 0.2887, 0.085], ["H", "2i", 0.1284, 0.4822, 0.6902], ["H", "2i", 0.1194, 0.0985, 0.9056], ["H", "2i", 0.1973, 0.2106, 0.4967], ["H", "2i", 0.2052, 0.81, 0.3226], ["H", "2i", 0.2111, 0.4071, 0.9699], ["H", "2i", 0.2319, 0.0881, 0.3572], ["H", "2i", 0.2505, 0.0949, 0.7138], ["H", "2i", 0.2477, 0.8193, 0.9673], ["H", "2i", 0.2967, 0.2085, 0.0261], ["H", "2i", 0.2974, 0.9029, 0.5506], ["H", "2i", 0.3713, 0.7106, 0.1744], ["H", "2i", 0.4586, 0.8413, 0.2542], ["H", "2i", 0.4512, 0.9173, 0.8803], ["H", "2i", 0.4539, 0.5433, 0.8812]], "relaxed_in": "r²SCAN+rVV10", "starting_structure": "a measured one from the Crystallography Open Database"}, "values": {"sites": {"Si": {"Vzz_1e21_V_per_m2": 2.72, "asymmetry": 0.39}, "C1": {"Vzz_1e21_V_per_m2": -0.93, "asymmetry": 0.3}, "C2": {"Vzz_1e21_V_per_m2": -1.02, "asymmetry": 0.27}, "C3": {"Vzz_1e21_V_per_m2": 0.66, "asymmetry": 0.24}, "C4": {"Vzz_1e21_V_per_m2": -1.17, "asymmetry": 0.13}, "C5": {"Vzz_1e21_V_per_m2": 0.28, "asymmetry": 0.44}, "C6": {"Vzz_1e21_V_per_m2": 0.5, "asymmetry": 0.22}, "C7": {"Vzz_1e21_V_per_m2": 1.94, "asymmetry": 0.46}, "C8": {"Vzz_1e21_V_per_m2": 2.42, "asymmetry": 0.63}, "C9": {"Vzz_1e21_V_per_m2": 1.99, "asymmetry": 0.48}, "C10": {"Vzz_1e21_V_per_m2": 2.22, "asymmetry": 0.29}, "C11": {"Vzz_1e21_V_per_m2": -0.89, "asymmetry": 0.38}, "C12": {"Vzz_1e21_V_per_m2": 2.16, "asymmetry": 0.64}, "H1": {"Vzz_1e21_V_per_m2": 2.86, "asymmetry": 0.03, "Vzz_axis": "towards a neighbouring C", "isotope": "2H", "quadrupole_coupling_size_MHz": 0.198, "highest_NQR_line_MHz": 0.15}, "H2": {"Vzz_1e21_V_per_m2": 2.89, "asymmetry": 0.03, "Vzz_axis": "towards a neighbouring C", "isotope": "2H", "quadrupole_coupling_size_MHz": 0.2, "highest_NQR_line_MHz": 0.151}, "H3": {"Vzz_1e21_V_per_m2": 2.9, "asymmetry": 0.03, "Vzz_axis": "towards a neighbouring C", "isotope": "2H", "quadrupole_coupling_size_MHz": 0.2, "highest_NQR_line_MHz": 0.152}, "H4": {"Vzz_1e21_V_per_m2": 2.79, "asymmetry": 0.03, "Vzz_axis": "towards a neighbouring C", "isotope": "2H", "quadrupole_coupling_size_MHz": 0.193, "highest_NQR_line_MHz": 0.146}, "H5": {"Vzz_1e21_V_per_m2": 2.82, "asymmetry": 0.03, "Vzz_axis": "towards a neighbouring C", "isotope": "2H", "quadrupole_coupling_size_MHz": 0.195, "highest_NQR_line_MHz": 0.147}, "H6": {"Vzz_1e21_V_per_m2": 2.78, "asymmetry": 0.03, "Vzz_axis": "towards a neighbouring C", "isotope": "2H", "quadrupole_coupling_size_MHz": 0.192, "highest_NQR_line_MHz": 0.145}, "H7": {"Vzz_1e21_V_per_m2": 2.84, "asymmetry": 0.03, "Vzz_axis": "towards a neighbouring C", "isotope": "2H", "quadrupole_coupling_size_MHz": 0.196, "highest_NQR_line_MHz": 0.149}, "H8": {"Vzz_1e21_V_per_m2": 2.88, "asymmetry": 0.03, "Vzz_axis": "towards a neighbouring C", "isotope": "2H", "quadrupole_coupling_size_MHz": 0.199, "highest_NQR_line_MHz": 0.151}, "H9": {"Vzz_1e21_V_per_m2": 2.77, "asymmetry": 0.02, "Vzz_axis": "towards a neighbouring C", "isotope": "2H", "quadrupole_coupling_size_MHz": 0.192, "highest_NQR_line_MHz": 0.145}, "H10": {"Vzz_1e21_V_per_m2": 2.87, "asymmetry": 0.03, "Vzz_axis": "towards a neighbouring C", "isotope": "2H", "quadrupole_coupling_size_MHz": 0.198, "highest_NQR_line_MHz": 0.15}, "H11": {"Vzz_1e21_V_per_m2": 2.89, "asymmetry": 0.02, "Vzz_axis": "towards a neighbouring C", "isotope": "2H", "quadrupole_coupling_size_MHz": 0.199, "highest_NQR_line_MHz": 0.151}, "H12": {"Vzz_1e21_V_per_m2": 2.8, "asymmetry": 0.02, "Vzz_axis": "towards a neighbouring C", "isotope": "2H", "quadrupole_coupling_size_MHz": 0.194, "highest_NQR_line_MHz": 0.146}, "H13": {"Vzz_1e21_V_per_m2": 2.71, "asymmetry": 0.03, "Vzz_axis": "towards a neighbouring C", "isotope": "2H", "quadrupole_coupling_size_MHz": 0.187, "highest_NQR_line_MHz": 0.141}, "H14": {"Vzz_1e21_V_per_m2": 2.9, "asymmetry": 0.03, "Vzz_axis": "towards a neighbouring C", "isotope": "2H", "quadrupole_coupling_size_MHz": 0.2, "highest_NQR_line_MHz": 0.152}, "H15": {"Vzz_1e21_V_per_m2": 2.94, "asymmetry": 0.06, "Vzz_axis": "towards a neighbouring C", "isotope": "2H", "quadrupole_coupling_size_MHz": 0.203, "highest_NQR_line_MHz": 0.155}, "H16": {"Vzz_1e21_V_per_m2": 2.86, "asymmetry": 0.03, "Vzz_axis": "towards a neighbouring C", "isotope": "2H", "quadrupole_coupling_size_MHz": 0.198, "highest_NQR_line_MHz": 0.15}, "H17": {"Vzz_1e21_V_per_m2": 2.8, "asymmetry": 0.02, "Vzz_axis": "towards a neighbouring C", "isotope": "2H", "quadrupole_coupling_size_MHz": 0.193, "highest_NQR_line_MHz": 0.146}, "H18": {"Vzz_1e21_V_per_m2": 2.7, "asymmetry": 0.03, "Vzz_axis": "towards a neighbouring C", "isotope": "2H", "quadrupole_coupling_size_MHz": 0.187, "highest_NQR_line_MHz": 0.141}, "H19": {"Vzz_1e21_V_per_m2": 2.82, "asymmetry": 0.05, "Vzz_axis": "towards a neighbouring C", "isotope": "2H", "quadrupole_coupling_size_MHz": 0.195, "highest_NQR_line_MHz": 0.149}}}, "ground_state": {"method": "r²SCAN+rVV10", "program": "dft", "energy_above_hull_meV_per_atom": 80, "magnetic_order": "none"}, "notes_on_the_results": {"notes": ["The remaining notes are on the crystal's structure and ground state.", "Its volume ends 7% smaller than in the measured structure from which it began. The calculation leaves out thermal and zero-point expansion."]}, "run_times": {"this_property": ["r²SCAN+rVV10 single point with electric field gradients (64 atoms, 84 k-points): 12 s on 16 vCPUs (AMD EPYC)."]}}